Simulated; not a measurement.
{"series": "Bi adatoms on faces of Ni", "what_changes": "the face", "about": "These values are gathered from the members' own records, and the series may have further members that aren't given here. A pair of members is compared in the methods that have both. The methods disagree on it if two put it in opposite orders, each by more than any stated margin, and it's otherwise too close to tell if one is within that margin. Signs are counted likewise. A percentage is null where the mean size is within the margin. Agreement between methods doesn't show that they're right.", "quantities": [{"quantity": "barrier for hopping, in the easiest direction, in eV", "methods_and_checks": ["Plane-wave PAW in the DFT code. Sites and paths were searched on a learned potential that was corrected to each member's first method, and were converged in every semilocal one, while any hybrid's values are single points. A barrier for hopping is the highest saddle on the lowest route that was found from the adatom's lowest site to a copy of it, less that site's energy. On flat faces, mostly of metals, r²SCAN+rVV10's barriers have a median error of 26% against 87 measurements, which misses our mark of 20%."], "members": [{"member": "Ni(100)", "RPBE": 0.579, "r²SCAN+rVV10": 0.651}, {"member": "Ni(111)", "RPBE": 0.06, "r²SCAN+rVV10": 0.076}], "agreement": {"margin": 0.02, "r²SCAN+rVV10 against RPBE": {"on_each_member's_sign": {"agree": 2, "disagree": 0}, "on_each_pair's_order": {"agree": 1, "disagree": 0}, "mean_difference": 0.044, "mean_absolute_difference_as_percent_of_the_mean_size": 13.8, "mean_absolute_difference_in_changes_between_members_as_percent_of_their_mean_size": 10.8}}}, {"quantity": "adsorption energy, in eV", "methods_and_checks": ["Plane-wave PAW in the DFT code. Sites and paths were searched on a learned potential that was corrected to each member's first method, and were converged in every semilocal one, while any hybrid's values are single points. An adsorption energy is from the clean slab and the free atom, and is negative where the atom binds. Against 26 measured adsorption energies of metal atoms, nearly all on metals, r²SCAN+rVV10's median error is 26% (0.53 eV; always guessing the measured median gives 15%), and it binds too strongly in 21. That misses our mark of 10%."], "members": [{"member": "Ni(100)", "RPBE": -3.586, "r²SCAN+rVV10": -4.3}, {"member": "Ni(111)", "RPBE": -3.156, "r²SCAN+rVV10": -3.815}], "agreement": {"margin": 0.02, "r²SCAN+rVV10 against RPBE": {"on_each_member's_sign": {"agree": 2, "disagree": 0}, "on_each_pair's_order": {"agree": 1, "disagree": 0}, "mean_difference": -0.686, "mean_absolute_difference_as_percent_of_the_mean_size": 20.4, "mean_absolute_difference_in_changes_between_members_as_percent_of_their_mean_size": 12.8}}}]}